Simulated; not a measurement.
{"formula": "TlHgCdCl5", "space_group": "C2/c", "property": "relaxed structure and formation energy", "method": {"name": "r²SCAN+rVV10", "program": "our DFT code"}, "notes": ["A learned potential took the relaxation's first steps, and DFT finished it. No distortion of lower symmetry was looked for, except any that an order of spins or orbitals brings, so the crystal may be unstable against one.", "The values with spin–orbit coupling rest on a further run, with no atom moved. All the others leave it out. In our tests on six compounds, our DFT code and VASP differed by 0.01 eV per atom on average in the coupling's effect on the formation energy.", "The hull is built from a list of measured and predicted phases of these elements, in the same method. Most of those were relaxed by a learned potential and then loosely by DFT, which in a few left the potential's cell as it was.", "Without spin–orbit coupling, which lowers free atoms of Tl, Pb, Bi and Po, the cohesive energy is too high.", "A label such as Cl1 counts that element's sites, in the structure's order.", "Our list of phases has no other structure of this formula, so none was compared.", "Without spin–orbit coupling, the gap in r²SCAN+rVV10 of a halide of Tl or Pb is typically about 10% too narrow."], "structure": {"cell": {"a": 8.597, "b": 11.775, "c": 9.39, "beta": 109.31}, "sites": [["Tl", "4e", 0, 0.3447, 0.25], ["Hg", "4e", 0, 0.6693, 0.25], ["Cd", "4a", 0, 0, 0], ["Cl", "4e", 0, 0.0829, 0.25], ["Cl", "8f", 0.1223, 0.2015, 0.6002], ["Cl", "8f", 0.1908, 0.4331, 0.9724]], "relaxed_in": "r²SCAN+rVV10", "before_relaxation": {"source": "a calculated one from the Alexandria database", "space_group": "C2/c", "cell": {"a": 8.935, "b": 12.238, "c": 9.73, "beta": 111.8}, "sites": [["Tl", "4e", 0, 0.335, 0.25], ["Hg", "4e", 0, 0.6807, 0.25], ["Cd", "4a", 0, 0, 0], ["Cl", "4e", 0, 0.0749, 0.25], ["Cl", "8f", 0.1136, 0.2026, 0.5958], ["Cl", "8f", 0.1898, 0.4433, 0.9496]]}}, "values": {"formation_energy_eV_per_atom": -1.124, "energy_above_hull_meV_per_atom": 55, "cohesive_energy_eV_per_atom": 2.5, "band_gap_eV": 2.92, "gap_is_direct": true, "least_direct_gap_eV": 2.92, "density_g_per_cm3": 5.14, "volume_Å3_per_atom": 28.03, "magnetic_order": "none", "formation_energy_with_spin_orbit_eV_per_atom": -1.099, "band_gap_with_spin_orbit_eV": 2.92, "least_direct_gap_with_spin_orbit_eV": 2.92, "dimensions_of_bonding": 3, "is_polar": false, "nearest_neighbours_Å": {"Hg–Cl": 2.5, "Cd–Cl": 2.54, "Tl–Cl": 3.08}, "neighbours": {"Tl": "9 Cl at 3.08 to 3.66 Å", "Hg": "4 Cl (2 at 2.50 and 2 at 2.53 Å) [HgCl₄ tetrahedron, angles 96 to 122°]", "Cd": "6 Cl (2 at 2.54, 2 at 2.64 and 2 at 2.70 Å) [CdCl₆ octahedron, angles 82 to 98°]", "Cl1": "2 Cd at 2.54 Å (135° apart) and 1 Tl at 3.08 Å", "Cl2": "1 Hg at 2.53 Å, 1 Cd at 2.64 Å (Hg–Cl–Cd 123°) and 2 Tl at 3.13 and 3.53 Å", "Cl3": "1 Hg at 2.50 Å, 1 Cd at 2.70 Å (Hg–Cl–Cd 125°) and 2 Tl at 3.41 and 3.66 Å"}, "shortest_distances_of_other_pairs_Å": {"Tl–Hg": 3.82}, "lowest_mixture_of_other_formulas": [{"formula": "TlCdCl3", "space_group": "Pnma", "share_of_atoms": 0.5, "formation_energy_eV_per_atom": -1.38, "structure_is_from": "the Materials Project"}, {"formula": "TlHg5Cl11", "space_group": "C2/m", "share_of_atoms": 0.425, "formation_energy_eV_per_atom": -0.899, "structure_is_from": "the Materials Project"}, {"formula": "CdCl2", "space_group": "R-3m", "share_of_atoms": 0.075, "formation_energy_eV_per_atom": -1.429, "structure_is_from": "the Materials Project"}], "energy_above_that_mixture_meV_per_atom": 55}, "notes_on_the_results": {"notes": ["Through its 9 Cl, Tl shares edges with 4 Tl, 3 Hg and 4 Cd, and corners with 2 Hg and 2 Cd. Through its 4 Cl, Hg shares edges with 3 Tl, and corners with 2 Tl and 4 Cd. Through its 6 Cl, Cd shares edges with 4 Tl, and corners with 2 Tl, 4 Hg and 2 Cd (Cd–Cl–Cd 135°).", "The formation energy is relative to hcp Tl, solid Hg, hcp Cd and Cl₂ molecules.", "No moments survive from a start with parallel spins.", "The band gap is direct, at Γ."], "on_the_method": {"known_error": "On compounds with a large volume per atom in our tests, it missed measured formation enthalpies by 0.06 eV per atom and volumes by 1.7% on average. Its competing phases and elements may have used any of our builds. Put on one zero, their energies agreed within 0.13 meV per atom in nine of ten, but about one magnetic run in fifty ended in another state."}}, "run_times": {"relaxation_and_ground_state": ["The learned potential PET-MAD, first guess at the structure, which DFT may not use (16 atoms): 9 s on 4 vCPUs (AMD EPYC).", "Our DFT code, r²SCAN+rVV10 single point (16 atoms, 3×3×3 k-mesh, spin-polarised): 7 s on 16 vCPUs (Intel Xeon).", "Our DFT code, r²SCAN+rVV10 single point (16 atoms, 18 k-points): 19 s on 4 vCPUs (Intel Xeon).", "Our DFT code, r²SCAN+rVV10 relaxation, 2 runs (16 atoms): 13 s (100 k-points, 2 steps) and 15 s (3×3×3 k-mesh, 8 steps) on 16 vCPUs (Intel Xeon).", "Our DFT code, r²SCAN+rVV10 single point with band energies (16 atoms, 24 k-points, bands at 55 k-points): 13 s on 16 vCPUs (Intel Xeon).", "Our DFT code, r²SCAN+rVV10 single point with band energies (16 atoms, 24 k-points, bands at 6 k-points): 26 s on 4 vCPUs (Intel Xeon).", "Our DFT code, r²SCAN+rVV10+SOC single point with band energies (16 atoms, 18 k-points, bands at 11 k-points): 27 s on 16 vCPUs (Intel Xeon).", "Together these used 24 vCPU-minutes."]}}